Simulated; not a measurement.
{"formula": "Bi2OSe2", "space_group": "P4/nmm", "property": "orbital make-up of the electronic states", "method": {"name": "r²SCAN+rVV10, with Löwdin's projections of the states", "program": "our DFT code", "known_error": "In our tests on 61 crystals, our DFT code and VASP agreed within 0.05 eV on a centre and 1 point on a share nine times in ten, but another choice of orbitals often changes a share by 10 to 60% of itself, and typically moves a centre by 0.1 eV, or by 0.3 for an early metal's d and 0.7 for a metal's p."}, "notes": ["Our DFT code projects the states on free atoms' orbitals, made orthogonal by Löwdin's method, and our own script averages over energy, so counts and shares are approximate.", "A shell's centre is the mean energy of the middle 80% of its filled states, over all its element's atoms, and its marks are the means around their 10% and 90% points. Its count includes its share of the bonds, so a formally empty shell has one too.", "What a shell has below the lowest energy that is counted, as in the 2s bands of N, O and F, is left out, so its count can be short.", "Energies are from the valence-band top, and states are counted down to −12 eV, or −17 for Bi 6s. A shell may have gaps between its marks, so its centre is a mean and needn't be a level. Weight in a distant band can pull a mark far out, and the centre too.", "The shares of the highest filled and the lowest empty state are means over any states that are degenerate with them. Those within 0.3 eV can differ, since a flatter band nearby can outweigh that state.", "The rest of the states lies in shells that aren't named, such as most elements' outer s, or in no orbital, as between the atoms.", "These states are calculated without spin–orbit coupling, which would split Bi 6p and Se 4p, and could mix or swap the make-up of the band edges.", "The remaining notes are on the crystal's structure and ground state.", "The ground state's two gaps alone don't show whether spin–orbit coupling has inverted the bands.", "Without spin–orbit coupling, the gap in r²SCAN+rVV10 of a compound of Pb, Bi or Po can be far wider than the real one, as it is in PbTe and Bi₂Te₃.", "With spin–orbit coupling a gap in r²SCAN+rVV10 is usually too narrow, unless the bands are inverted, so it needn't be nearer the real one than the gap without."], "structure": {"origin_choice": 2, "cell": {"a": 4.04, "c": 14.621}, "sites": [["Bi", "2c", 0.25, 0.25, 0.0835], ["Bi", "2c", 0.25, 0.25, 0.6365], ["O", "2a", 0.75, 0.25, 0], ["Se", "2c", 0.25, 0.25, 0.3999], ["Se", "2c", 0.25, 0.25, 0.8168]], "relaxed_in": "r²SCAN+rVV10", "starting_structure": "a calculated one from the Materials Project"}, "values": {"filled_shells": {"Bi 6s": {"electrons_per_atom": 1.9, "centre_eV": -9.87, "lower_mark_eV": -13.0, "upper_mark_eV": -2.9}, "Bi 6p": {"electrons_per_atom": 1.8, "centre_eV": -3.61, "lower_mark_eV": -5.4, "upper_mark_eV": -1.6}, "O 2p": {"electrons_per_atom": 4.9, "centre_eV": -3.48, "lower_mark_eV": -6.5, "upper_mark_eV": -1.4}, "Se 4p": {"electrons_per_atom": 4.6, "centre_eV": -2.08, "lower_mark_eV": -4.9, "upper_mark_eV": -0.7}}, "shares_within_0.3_eV_of_the_valence_band_top_percent": {"Se 4p": 73, "Bi 6s": 14, "Bi 6p": 5, "O 2p": 5, "the rest": 2}, "shares_within_0.3_eV_of_the_conduction_band_bottom_percent": {"Bi 6p": 62, "Se 4p": 19, "Bi 6s": 2, "O 2p": 2, "the rest": 15}, "shares_of_the_highest_filled_state_percent": {"Se 4p": 73, "Bi 6s": 20, "O 2p": 3, "Bi 6p": 3, "the rest": 1}, "shares_of_the_lowest_empty_state_percent": {"Bi 6p": 60, "Se 4p": 16, "O 2p": 3, "Bi 6s": 2, "the rest": 19}}, "ground_state": {"method": "r²SCAN+rVV10", "program": "our DFT code", "energy_above_hull_meV_per_atom": 32, "magnetic_order": "none"}, "run_times": {"this_property": ["Our DFT code, r²SCAN+rVV10 single point with density of states (10 atoms, 108 k-points, 784-point k-mesh for the density of states): 13 s on 16 vCPUs (AMD EPYC)."]}}